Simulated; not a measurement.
{"formula": "YTaSn", "space_group": "P4/nmm", "property": "a calculation that gave no result", "of": {"calculation": "magnetocrystalline anisotropy", "settings": {"functional": "r2SCAN", "self-consistent": false}}, "method": {"name": "magnetocrystalline anisotropy, for the crystal as relaxed in r²SCAN", "program": "dft"}, "notes": ["The remaining notes are on the crystal's structure and ground state.", "r²SCAN can give a metal moments that are too large, or that the real one lacks, and can choose the wrong order."], "structure": {"origin_choice": 2, "cell": {"a": 4.179, "c": 8.169}, "sites": [["Y", "2c", 0.25, 0.25, 0.349], ["Ta", "2a", 0.75, 0.25, 0], ["Sn", "2c", 0.25, 0.25, 0.7505]], "relaxed_in": "r²SCAN", "starting_structure": "a calculated one from the Alexandria database"}, "ground_state": {"method": "r²SCAN", "program": "dft", "energy_above_hull_meV_per_atom": 107, "magnetic_order": "ferromagnetic"}, "notes_on_the_results": {"notes": ["The anisotropy is not settled, since the spins' response to spin–orbit coupling could not be solved."]}, "run_times": {"this_calculation": ["r²SCAN single point with force-theorem magnetic anisotropy, stopped by an error (6 atoms, 405 k-points, spin-polarised): 29 s on 16 vCPUs (Intel Xeon)."]}}